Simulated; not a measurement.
{"formula": "Na3TiV3O8", "space_group": "C2/m", "property": "refractive index and optical absorption", "method": {"name": "r²SCAN+U by independent particles, moved to HSE06's gap, without excitons, local fields, phonons or spin–orbit coupling", "program": "dft", "known_error": "We have no test on magnets, and in our tests on 54 other crystals with direct gaps over 1.2 eV, it missed the refractive index measured below the gap by 3% on average."}, "notes": ["HSE06 can hold up moments and open a false gap in a compound that is really a metal, as many with one d electron or a mixed valence are.", "The onsets share the error of HSE06's gap. In our tests on seven magnetic oxides of Ti or V, HSE06's gap was 0.9 to 2.2 eV wider than the measured one.", "Coordinates of k are in the reciprocal axes of the conventional cell.", "The remaining notes are on the crystal's structure and ground state.", "In our tests on oxides, the gap in r²SCAN with a U missed measured ones by 0.5 eV on average, and was about as often too wide as too narrow.", "r²SCAN+U can choose the wrong magnetic order, or give one to a crystal that really has none.", "With a U, an order of the d orbitals can distort a crystal far more than it really does."], "caution": "Some of these results are doubtful; see the notes after them.", "values": {"refractive_index_at_long_wavelengths": 2.01, "electronic_permittivity": 4.04, "refractive_index_at_589_nm": 2.1, "refractive_index_at_589_nm_by_polarisation": {"nearly perpendicular to the ab plane": 1.86, "at 9° from a": 2.09, "along b": 2.32}, "birefringence_at_long_wavelengths": 0.335, "birefringence_at_589_nm": 0.456, "abbe_number": null, "onset_of_direct_absorption_at_1_per_μm_eV": 2.87, "onset_above_band_gap_eV": 0.53, "onset_of_direct_absorption_at_10_per_μm_eV": 2.93, "direct_absorption_at_589_nm_per_μm": 0, "efficiency_of_an_ideal_solar_cell_0.5_μm_thick_by_direct_absorption_percent": 4.9}, "structure": {"cell": {"a": 10.433, "b": 5.92, "c": 6.42, "beta": 122.22}, "sites": [["Na", "2a", 0, 0, 0], ["Na", "4e", 0.25, 0.25, 0], ["Ti", "2c", 0, 0, 0.5], ["V", "2d", 0, 0.5, 0.5], ["V", "4f", 0.25, 0.25, 0.5], ["O", "4i", 0.2252, 0, 0.6911], ["O", "4i", 0.2624, 0, 0.2993], ["O", "8j", 0.0137, 0.2443, 0.3066]], "relaxed_in": "r²SCAN+U (U = 1.4 eV on Ti and 1 eV on V)", "starting_structure": "a guess, made by putting other elements into another crystal's structure, and relaxing or resizing it with learned potentials"}, "ground_state": {"method": "r²SCAN+U", "program": "dft", "energy_above_hull_meV_per_atom": 6, "magnetic_order": "ferrimagnetic", "kind_of_order_is_decided_in_this_method": false}, "notes_on_the_results": {"notes": ["Every transition is moved up by 1.41 eV, which makes the least direct gap 2.75 eV, as in HSE06. The band gap in HSE06 is 2.34 eV, and without phonons nothing is absorbed between the two.", "The transition across r²SCAN+U's least direct gap, at the zone-boundary point k = (1, 0, 0), is forbidden or nearly so: its Kane energy 2|p|²/m is under 0.01 eV. The first transition at that point whose mean Kane energy is 1 eV or more lies 2.68 eV higher.", "Some polarisation reaches 1 per μm at 2.87 eV, and at 3.63 eV all of them do, a spread of 0.76 eV. The first polarisation lies along b and the last nearly perpendicular to the ab plane, 90° apart.", "Up to 10 eV, the mean ε₂, smoothed by 0.1 eV, has peaks of 2.0 at 3.0 eV, 1.1 at 3.7 eV, 3.0 at 6.5 eV and 7.3 at 8.9 eV.", "The mean index rises by 0.1091 from 656 to 486 nm, for an Abbe number of 10.1, which doesn't count, since with phonons the crystal would absorb some of that light across its indirect gap.", "Sunlight (AM1.5G) offers 8.3 mA/cm² above the band gap of 2.34 eV, of which a film 500 nm thick on a mirror, with no reflection at its front, absorbs 2.7 by direct transitions. With only the radiative loss of a perfect absorber with that gap, a film's efficiency would be 4.9%. With so indirect a gap a real film also absorbs with a phonon's help, as silicon does, and could be far more efficient. That is as uncertain as the absorption near the edge.", "The shift exceeds the gap that it corrects, so the strength of the absorption near the edge is uncertain. Where that absorption is strong, the index is uncertain too, even at long wavelengths. In a magnet one shift for all transitions is crude, and those within an ion's own shell, which colour many such crystals, are missing.", "The remaining notes are on the crystal's structure and ground state.", "The crystal's relaxation began in space group R-3m with 15 atoms in the primitive cell, and didn't keep that symmetry.", "The magnetic order is undecided, since the lowest states are too close to rank with confidence.", "The gap depends on the order: in r²SCAN+U and on the same k-points, another state, with opposed spins and no net moment, has a gap that is 0.07 eV wider.", "Against the structure on which the magnetic orders were first compared, the lowest one's relaxation strains the crystal by up to 1.1% and shifts atoms by up to 0.05 Å."]}, "run_times": {"this_property": ["HSE06 single point with band energies (15 atoms, 48 k-points, bands at 4 k-points, spin-polarised): 48 s on 16 vCPUs (Intel Xeon).", "r²SCAN+U single point with independent-particle optics (15 atoms, 400 k-points, 124 bands, k·p interpolation between the k-points, spin-polarised): 2.5 min on 16 vCPUs (Intel Xeon).", "r²SCAN+U single point with independent-particle optics (15 atoms, 400 k-points, 1 k-point for the optics, 39 empty bands, spin-polarised): 1.7 min on 16 vCPUs (Intel Xeon).", "Together these used 80 vCPU-minutes."]}}